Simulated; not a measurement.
{"material": "amorphous SiO₂/largely crystalline HfO₂ with an oxide layer of 75% Al and 25% Te", "family": "dipole layers between amorphous silica and largely crystalline hafnia", "design": {"dopant": "Al", "codopant": "Te", "share": 25}, "added_cations_1e14_per_cm2": {"Al": 5.44, "Te": 1.81}, "method": "Learned potentials made this structure. NEP89 quenched the two films, and PET-MAD relaxed them, and then, with every mass set to 25 u, melted the middle of the stack at 5000 K, held it at 3200 K for 4.5 ps, cooled it to 1400 K in 9 ps and then to 100 K, and relaxed it. r²SCAN at 500 eV (PAW, Γ point, dipole correction) then relaxed it for up to 12 steps, towards 0.12 eV/Å. Atoms tagged 0 stayed where the potentials put them, and those tagged 2 moved as one body. The undoped stacks' and crystalline oxides' values were calculated beforehand in the DFT code, with the same PAW files. A threshold shift is the vacuum step of a blank, which is the same stack with a layer of HfO₂, less this stack's.", "check_against_measurements": "This method missed its check: for six elements, differences between mean shifts were 0.32 V off, where 0.25 was allowed and predicting no change gives 0.44. That supports a large change's direction, and not its size. The other quantities are unchecked. Measured with Al alone, in other stacks: +40 mV for each 10¹⁴/cm² (Suarez-Segovia et al., IEEE Electron Device Letters), and +0.12 V for 0.56 nm of its oxide (Zheng et al., IEEE Transactions on Electron Devices, 2022). No measured shift was compared for Te.", "limits": "There is no silicon channel, gate metal or fixed charge, and the layer was put at the interface by hand. The potentials have no explicit long-range electrostatics. PET-MAD's energies favour large dipoles more than r²SCAN's do, so it probably exaggerates differences between layers. The slab's free faces can set its gap. The melt's height is fixed by an assumed volume for each oxide, which the added thickness mostly repeats.", "note": "This is one small glass. Its step scatters from glass to glass by 0.6 to 1.2 V, depending on the layer, so only the mean of many is a prediction. A state's shares are as the DFT code divides it among the atoms, and another division would give other shares.", "zero_of_the_shifts": "The blank only adds HfO₂ to HfO₂, which should shift nothing, yet its vacuum step lies 0.26 ± 0.05 V from that of the stack with no layer, for an unknown cause. So the zero of these shifts is unsure by about that much, and those from the blank were mostly more negative than the measured ones. This layer's mean shift is negative from the blank and positive from the stack with no layer, so the calculation doesn't show which way it moves a threshold.", "threshold_shift_of_all_cells_V": {"mean": -0.056, "standard_error": 0.079, "cells": 127, "mean_from_the_stack_with_no_layer": 0.21}, "r2SCAN": {"vacuum_step_hafnia_less_silica_eV": -0.933, "slab_gap_eV": 3.309, "highest_filled_state_shares": {"Si": 0.0, "O": 0.95, "Hf": 0.04, "Al": 0.0, "Te": 0.0}, "lowest_empty_state_shares": {"Si": 0.0, "O": 0.47, "Hf": 0.14, "Al": 0.01, "Te": 0.38}, "threshold_shift_V": -0.999, "largest_force_left_eV_per_angstrom": 0.077, "dopants": {"Al": {"effective_coordination_number": 4.07, "oxygen_bond_angstrom": 1.777, "share_of_its_oxygens_on_Si": 0.35, "share_of_its_oxygens_on_Hf": 0.75}, "Te": {"effective_coordination_number": 3.18, "oxygen_bond_angstrom": 1.953, "share_of_its_oxygens_on_Si": 0.0, "share_of_its_oxygens_on_Hf": 0.86}}, "Si_O_Si_bridges": 44, "oxygens_on_one_Si": 8, "O_O_bonds": 0}, "structure_from_the_learned_potentials": {"cell_angstrom": [10.5, 10.5, 29.0], "elements": "Si O O O O Si Si O O O Si O Si O O Si Si O Si Si O O O O O O O Si O O Si O O O O O O O Si O Si Si O O Si O Si O O O O Si O O O O Si O O O Si O O Si O O Si O O Si Si Si O Hf Hf O O O O O O O O Hf O Hf O O O O O Hf O Hf O Hf O O O O O Hf Hf O O Hf Hf O O O O O Hf Hf O O O O Hf Hf O O O O Hf Hf O O O O Hf Hf O O Hf Hf O Hf Hf O O O Hf O O O Al Al O Al O Te O O Te O O Al O Al O O O Al O", "tags": "000001011011011100101010101100101100001101100101011011011110000110100100221222121111112221212121122121112212111222111122122112111222222112212211111111111111111111111", "positions_angstrom": [[2.89, 8.423, 5.871], [7.888, 6.806, 6.22], [8.286, 2.009, 7.198], [9.665, 8.575, 5.723], [4.387, 8.602, 5.296], [9.354, 4.039, 13.859], [6.776, 9.222, 8.753], [4.322, 3.946, 9.567], [9.718, 3.253, 17.333], [8.072, 8.752, 7.889], [1.858, 1.53, 11.616], [10.115, 5.415, 10.728], [1.938, 3.24, 6.938], [7.108, 0.167, 9.356], [9.617, 0.48, 16.344], [8.878, 4.925, 9.832], [1.843, 8.073, 8.412], [3.144, 2.26, 6.459], [7.497, 5.444, 12.204], [1.388, 6.0, 6.413], [6.055, 2.139, 10.634], [4.971, 0.527, 5.706], [1.707, 0.028, 11.04], [1.742, 9.541, 5.514], [7.498, 5.318, 10.585], [8.966, 5.626, 8.408], [8.395, 6.725, 12.631], [0.737, 5.128, 11.826], [0.643, 9.047, 7.871], [0.4, 2.81, 6.634], [9.782, 1.98, 10.103], [2.182, 4.626, 6.176], [4.156, 9.462, 11.027], [7.299, 0.041, 15.225], [7.006, 9.18, 5.461], [5.868, 2.868, 6.15], [1.496, 6.551, 7.945], [10.315, 5.756, 6.116], [2.56, 9.192, 11.18], [6.32, 8.358, 10.079], [8.16, 8.385, 6.295], [7.105, 0.92, 10.77], [2.28, 1.659, 13.154], [10.125, 0.452, 6.244], [8.85, 5.644, 6.784], [2.968, 2.218, 10.668], [0.329, 9.528, 6.334], [2.104, 8.176, 9.997], [4.987, 1.571, 8.21], [0.276, 4.174, 13.078], [2.284, 8.712, 12.698], [9.874, 1.693, 7.215], [0.461, 2.235, 11.167], [6.552, 10.337, 11.911], [2.157, 7.042, 5.436], [5.711, 8.24, 12.842], [5.651, 9.033, 11.405], [3.481, 6.424, 12.826], [8.652, 1.243, 11.024], [5.635, 9.435, 7.626], [4.702, 1.822, 6.617], [6.578, 3.609, 8.512], [3.113, 8.473, 7.488], [2.178, 7.203, 13.285], [9.224, 2.738, 14.728], [1.97, 3.516, 8.523], [2.772, 3.647, 9.935], [10.328, 1.296, 8.7], [8.047, 4.34, 6.32], [5.424, 2.786, 9.272], [7.188, 3.207, 7.042], [5.518, 9.542, 6.013], [3.569, 2.061, 21.876], [0.068, 0.591, 23.269], [3.605, 8.687, 15.943], [7.064, 2.06, 21.881], [5.314, 4.548, 23.646], [5.319, 6.989, 23.697], [5.419, 8.626, 20.034], [5.32, 9.798, 23.642], [5.986, 1.075, 18.893], [2.655, 4.317, 15.051], [8.734, 8.3, 19.915], [3.629, 8.158, 19.14], [5.316, 3.506, 19.871], [7.045, 2.875, 18.982], [0.065, 4.588, 21.689], [0.063, 7.312, 21.884], [0.074, 9.84, 21.685], [4.27, 9.626, 17.57], [1.821, 9.795, 23.64], [8.552, 9.192, 16.333], [3.566, 4.589, 21.691], [9.447, 5.261, 17.103], [0.066, 2.063, 21.883], [2.845, 2.375, 14.948], [1.817, 8.74, 19.899], [3.567, 7.31, 21.886], [8.814, 4.548, 23.645], [7.265, 2.095, 17.041], [7.071, 7.308, 21.878], [3.483, 4.354, 19.497], [2.439, 5.454, 16.611], [9.532, 5.653, 19.093], [1.821, 1.736, 23.693], [3.569, 0.59, 23.268], [5.774, 0.548, 16.692], [8.813, 6.992, 23.704], [8.854, 3.02, 19.913], [1.744, 4.272, 18.039], [8.782, 0.303, 19.587], [3.573, 9.834, 21.686], [7.067, 5.842, 23.273], [8.815, 3.178, 22.171], [4.52, 1.818, 15.863], [8.33, 7.062, 17.337], [2.087, 7.328, 14.915], [7.092, 9.508, 17.638], [7.066, 0.593, 23.272], [8.816, 8.428, 22.169], [2.803, 7.421, 17.336], [1.814, 4.544, 23.645], [8.821, 9.801, 23.637], [3.458, 6.246, 19.538], [0.263, 2.849, 19.084], [1.816, 8.426, 22.169], [9.082, 5.359, 14.931], [0.715, 0.906, 18.612], [6.075, 5.461, 12.925], [5.314, 1.741, 23.699], [5.316, 3.18, 22.171], [5.32, 8.426, 22.17], [1.81, 6.987, 23.699], [7.067, 9.838, 21.688], [0.062, 5.84, 23.274], [6.96, 10.001, 19.585], [1.936, 3.133, 20.123], [1.817, 3.178, 22.169], [3.564, 5.84, 23.276], [4.954, 9.774, 14.983], [8.815, 1.741, 23.698], [7.068, 4.586, 21.69], [10.443, 9.673, 19.507], [4.295, 4.743, 17.385], [7.457, 8.028, 14.878], [1.548, 1.825, 16.201], [5.02, 6.645, 13.502], [0.832, 0.388, 16.827], [9.931, 8.144, 15.089], [6.452, 9.326, 14.202], [4.714, 6.895, 15.271], [5.824, 5.698, 16.664], [0.548, 6.28, 16.668], [0.892, 6.543, 12.606], [7.877, 6.622, 19.223], [2.06, 4.645, 11.004], [9.101, 3.346, 9.61], [8.827, 7.055, 14.251], [7.274, 4.7, 17.963], [8.844, 2.045, 16.234], [10.403, 8.939, 17.584], [8.214, 4.076, 12.731], [1.784, 9.598, 16.032], [0.826, 8.022, 16.198], [5.681, 7.043, 17.905]]}, "structure_after_r2SCAN": {"cell_angstrom": [10.5, 10.5, 29.0], "elements": "Si O O O O Si Si O O O Si O Si O O Si Si O Si Si O O O O O O O Si O O Si O O O O O O O Si O Si Si O O Si O Si O O O O Si O O O O Si O O O Si O O Si O O Si O O Si Si Si O Hf Hf O O O O O O O O Hf O Hf O O O O O Hf O Hf O Hf O O O O O Hf Hf O O Hf Hf O O O O O Hf Hf O O O O Hf Hf O O O O Hf Hf O O O O Hf Hf O O Hf Hf O Hf Hf O O O Hf O O O Al Al O Al O Te O O Te O O Al O Al O O O Al O", "tags": "000001011011011100101010101100101100001101100101011011011110000110100100221222121111112221212121122121112212111222111122122112111222222112212211111111111111111111111", "positions_angstrom": [[2.89, 8.423, 5.871], [7.888, 6.806, 6.22], [8.286, 2.009, 7.198], [9.665, 8.575, 5.723], [4.387, 8.602, 5.296], [9.422, 3.87, 13.746], [6.776, 9.222, 8.753], [4.354, 3.93, 9.57], [9.975, 3.04, 17.157], [8.072, 8.752, 7.889], [1.921, 1.463, 11.558], [10.178, 5.378, 10.681], [1.938, 3.24, 6.938], [7.113, 0.162, 9.356], [9.867, 0.294, 16.196], [8.917, 4.895, 9.813], [1.843, 8.073, 8.412], [3.144, 2.26, 6.459], [7.551, 5.311, 12.164], [1.388, 6.0, 6.413], [6.083, 2.12, 10.64], [4.971, 0.527, 5.706], [1.738, -0.034, 10.993], [1.742, 9.541, 5.514], [7.524, 5.255, 10.549], [8.966, 5.626, 8.408], [8.483, 6.562, 12.577], [0.793, 5.06, 11.778], [0.643, 9.047, 7.871], [0.4, 2.81, 6.634], [9.807, 1.95, 10.114], [2.182, 4.626, 6.176], [4.192, 9.412, 11.065], [7.518, -0.108, 15.126], [7.006, 9.18, 5.461], [5.868, 2.868, 6.15], [1.496, 6.551, 7.945], [10.315, 5.756, 6.116], [2.592, 9.138, 11.173], [6.344, 8.33, 10.055], [8.16, 8.385, 6.295], [7.13, 0.895, 10.778], [2.437, 1.569, 13.064], [10.125, 0.452, 6.244], [8.85, 5.644, 6.784], [2.999, 2.14, 10.568], [0.329, 9.528, 6.334], [2.137, 8.126, 9.99], [4.987, 1.571, 8.21], [0.341, 4.07, 12.992], [2.283, 8.656, 12.679], [9.874, 1.693, 7.215], [0.51, 2.172, 11.154], [6.585, 10.294, 11.905], [2.157, 7.042, 5.436], [5.85, 8.126, 12.78], [5.694, 8.979, 11.396], [3.61, 6.443, 12.663], [8.682, 1.199, 11.03], [5.635, 9.435, 7.626], [4.702, 1.822, 6.617], [6.578, 3.609, 8.512], [3.113, 8.473, 7.488], [2.289, 7.126, 13.211], [9.314, 2.536, 14.56], [1.97, 3.516, 8.523], [2.81, 3.6, 9.905], [10.328, 1.296, 8.7], [8.047, 4.34, 6.32], [5.447, 2.766, 9.276], [7.188, 3.207, 7.042], [5.518, 9.542, 6.013], [3.932, 1.757, 21.714], [0.431, 0.287, 23.107], [3.812, 8.532, 15.876], [7.427, 1.757, 21.719], [5.676, 4.244, 23.484], [5.682, 6.686, 23.535], [5.771, 8.345, 19.89], [5.683, 9.494, 23.48], [6.291, 0.857, 18.806], [2.903, 4.173, 14.958], [9.067, 8.03, 19.774], [3.954, 7.886, 19.03], [5.648, 3.275, 19.72], [7.37, 2.659, 18.852], [0.428, 4.285, 21.527], [0.426, 7.008, 21.722], [0.436, 9.536, 21.523], [4.507, 9.434, 17.496], [2.184, 9.491, 23.478], [8.782, 9.019, 16.215], [3.929, 4.286, 21.528], [9.66, 5.033, 16.945], [0.429, 1.76, 21.721], [3.1, 2.237, 14.842], [2.136, 8.482, 19.756], [3.929, 7.006, 21.724], [9.177, 4.244, 23.483], [7.512, 1.889, 16.924], [7.434, 7.004, 21.716], [3.805, 4.085, 19.364], [2.666, 5.281, 16.546], [9.787, 5.417, 18.938], [2.183, 1.433, 23.53], [3.932, 0.287, 23.105], [5.999, 0.369, 16.613], [9.175, 6.689, 23.542], [9.197, 2.768, 19.754], [1.964, 4.046, 17.913], [9.096, 0.035, 19.44], [3.935, 9.531, 21.524], [7.43, 5.538, 23.111], [9.178, 2.874, 22.009], [4.743, 1.653, 15.801], [8.537, 6.842, 17.202], [2.286, 7.165, 14.835], [7.322, 9.289, 17.51], [7.428, 0.289, 23.11], [9.179, 8.124, 22.007], [3.019, 7.238, 17.242], [2.177, 4.241, 23.483], [9.183, 9.497, 23.475], [3.658, 5.968, 19.38], [0.598, 2.66, 18.914], [2.179, 8.122, 22.007], [9.182, 5.175, 14.83], [1.005, 0.693, 18.452], [6.141, 5.306, 12.898], [5.677, 1.438, 23.537], [5.678, 2.877, 22.009], [5.682, 8.123, 22.008], [2.173, 6.683, 23.536], [7.43, 9.534, 21.526], [0.425, 5.537, 23.112], [7.269, 9.774, 19.457], [2.296, 2.82, 19.948], [2.18, 2.875, 22.007], [3.926, 5.536, 23.114], [5.157, 9.619, 14.906], [9.177, 1.437, 23.536], [7.43, 4.282, 21.528], [10.781, 9.446, 19.356], [4.554, 4.511, 17.241], [7.639, 7.892, 14.782], [1.773, 1.678, 16.048], [5.124, 6.542, 13.421], [1.076, 0.235, 16.675], [10.131, 7.936, 14.972], [6.647, 9.199, 14.114], [4.883, 6.721, 15.187], [6.052, 5.508, 16.542], [0.76, 6.064, 16.534], [0.983, 6.444, 12.591], [8.165, 6.405, 19.092], [2.124, 4.582, 10.989], [9.123, 3.313, 9.618], [8.98, 6.89, 14.17], [7.522, 4.48, 17.803], [9.066, 1.839, 16.089], [10.618, 8.715, 17.448], [8.269, 3.922, 12.632], [1.992, 9.421, 15.924], [1.031, 7.822, 16.085], [5.851, 6.819, 17.791]]}, "run_times": ["melt and quench of 2 cells with the learned potential PET-MAD, 64 runs (165 atoms): 1,908 to 4,987 s each on 4 vCPUs (AMD EPYC, Intel Xeon).", "r²SCAN relaxation, 128 runs (165 atoms): 108 to 736 s each on 16 vCPUs (AMD EPYC, Intel Xeon).", "HSE06 single point, 4 runs (165 atoms): 373 to 729 s each on 16 vCPUs (AMD EPYC, Intel Xeon)."]}